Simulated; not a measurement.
{"formula": "Lu2Cr2C3", "space_group": "C2/m", "property": "altermagnetism and spin splitting", "method": {"name": "r²SCAN", "program": "dft", "known_error": "Its classing of a given order agreed with a second analysis for all 137 antiferromagnets in our tests, so it is as sure as the calculated order and structure."}, "notes": ["In the calculated order, spins are opposed in all of the Cr–Cr pairs at 2.62 Å and in none at 3.31 Å. The real crystal's pattern can be another.", "The remaining notes are on the crystal's structure and ground state.", "r²SCAN can give a metal moments that are too large, or that the real one lacks, and can choose the wrong order."], "structure": {"cell": {"a": 10.391, "b": 3.307, "c": 5.404, "beta": 106.65}, "sites": [["Lu", "4i", 0.3912, 0, 0.6838], ["Cr", "4i", 0.1543, 0, 0.8827], ["C", "2a", 0, 0, 0], ["C", "4i", 0.2815, 0, 0.2364]], "relaxed_in": "r²SCAN", "starting_structure": "a calculated one from the Materials Project"}, "values": {"is_altermagnet": false, "largest_spin_moment_within_a_sphere_μB": 0.73}, "ground_state": {"method": "r²SCAN", "program": "dft", "energy_above_hull_meV_per_atom": 0, "magnetic_order": "antiferromagnetic"}, "notes_on_the_results": {"notes": ["It isn't an altermagnet, since a translation takes one spin's atoms to the other's, which makes the two spins' bands the same at every k-point. None of the orders that were searched is one."]}}